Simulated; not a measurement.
{"material": "amorphous SiO₂/largely crystalline HfO₂ with an oxide layer of 75% Sn and 25% W", "family": "dipole layers between amorphous silica and largely crystalline hafnia", "design": {"dopant": "Sn", "codopant": "W", "share": 25}, "added_cations_1e14_per_cm2": {"Sn": 5.44, "W": 1.81}, "method": "Learned potentials made this structure. NEP89 quenched the two films, and PET-MAD relaxed them, and then, with every mass set to 25 u, melted the middle of the stack at 5000 K, held it at 3200 K for 4.5 ps, cooled it to 1400 K in 9 ps and then to 100 K, and relaxed it. r²SCAN at 500 eV (PAW, Γ point, dipole correction) then relaxed it for up to 12 steps, towards 0.12 eV/Å. Atoms tagged 0 stayed where the potentials put them, and those tagged 2 moved as one body. The undoped stacks' and crystalline oxides' values were calculated beforehand in the DFT code, with the same PAW files. A threshold shift is the vacuum step of a blank, which is the same stack with a layer of HfO₂, less this stack's.", "check_against_measurements": "This method missed its check: for six elements, differences between mean shifts were 0.32 V off, where 0.25 was allowed and predicting no change gives 0.44. That supports a large change's direction, and not its size. The other quantities are unchecked. No measured shift was compared for Sn. No measured shift was compared for W.", "limits": "There is no silicon channel, gate metal or fixed charge, and the layer was put at the interface by hand. The potentials have no explicit long-range electrostatics. PET-MAD's energies favour large dipoles more than r²SCAN's do, so it probably exaggerates differences between layers. The slab's free faces can set its gap. The melt's height is fixed by an assumed volume for each oxide, which the added thickness mostly repeats.", "note": "This is one small glass. Its step scatters from glass to glass by 0.6 to 1.2 V, depending on the layer, so only the mean of many is a prediction. A state's shares are as the DFT code divides it among the atoms, and another division would give other shares.", "zero_of_the_shifts": "The blank only adds HfO₂ to HfO₂, which should shift nothing, yet its vacuum step lies 0.26 ± 0.05 V from that of the stack with no layer, for an unknown cause. So the zero of these shifts is unsure by about that much, and those from the blank were mostly more negative than the measured ones. This layer's mean shift is negative from the blank and positive from the stack with no layer, so the calculation doesn't show which way it moves a threshold.", "threshold_shift_of_all_cells_V": {"mean": -0.111, "standard_error": 0.076, "cells": 116, "mean_from_the_stack_with_no_layer": 0.153}, "r2SCAN": {"vacuum_step_hafnia_less_silica_eV": -1.402, "slab_gap_eV": 3.288, "highest_filled_state_shares": {"O": 0.95, "Si": 0.0, "Hf": 0.03, "Sn": 0.01, "W": 0.0}, "lowest_empty_state_shares": {"O": 0.54, "Si": 0.02, "Hf": 0.05, "Sn": 0.31, "W": 0.08}, "threshold_shift_V": 0.006, "largest_force_left_eV_per_angstrom": 0.086, "dopants": {"Sn": {"effective_coordination_number": 4.85, "oxygen_bond_angstrom": 2.008, "share_of_its_oxygens_on_Si": 0.19, "share_of_its_oxygens_on_Hf": 0.69}, "W": {"effective_coordination_number": 4.44, "oxygen_bond_angstrom": 1.808, "share_of_its_oxygens_on_Si": 0.11, "share_of_its_oxygens_on_Hf": 0.56}}, "Si_O_Si_bridges": 45, "oxygens_on_one_Si": 6, "O_O_bonds": 0}, "structure_from_the_learned_potentials": {"cell_angstrom": [10.5, 10.5, 30.0], "elements": "O O Si O Si O O O O O Si Si O O O O O O O Si O O Si O O O O O Si O O O O Si O Si O Si O O Si O O O Si O O O Si O Si Si Si Si Si O O O O O O O O O Si Si Si Si O Si O Si O O O Hf O O O O O O O Hf Hf O O O O O Hf Hf O O O O O O Hf Hf O O Hf O Hf O O Hf Hf O Hf Hf O O Hf O Hf O O Hf O O O O O O Hf O Hf O O Hf O O O Hf O Hf Hf O O Hf Hf O O O Sn O O Sn Sn O O Sn O O O O O O Sn O O W O O O W Sn O", "tags": "11101100100001111100010011001010101110101001101101000000001100000111111121221212111222211121221111211111122112211222122221212222112211121122211211111111111111111111111111", "positions_angstrom": [[2.268, 3.42, 11.831], [10.249, 4.669, 9.661], [2.111, 0.565, 9.618], [2.556, 7.418, 8.827], [1.118, 2.286, 11.718], [3.461, 1.822, 14.771], [2.048, 0.667, 8.0], [3.734, 3.728, 6.066], [1.586, 9.567, 9.961], [0.396, 8.59, 7.782], [4.088, 7.032, 8.476], [5.14, 9.681, 6.947], [4.251, 5.845, 7.389], [1.417, 0.982, 12.602], [5.424, 10.4, 12.173], [7.815, 3.836, 12.597], [0.137, 7.34, 9.994], [0.886, 5.682, 11.805], [7.866, 5.01, 7.677], [4.957, 4.532, 6.751], [5.914, 10.472, 8.149], [8.207, 0.036, 9.341], [1.022, 4.642, 8.64], [4.654, 8.32, 7.686], [6.114, 1.544, 10.249], [6.543, 8.884, 10.381], [7.579, 8.41, 7.978], [7.849, 2.363, 8.416], [8.784, 2.538, 12.485], [9.134, 9.117, 5.905], [10.305, 3.036, 12.289], [1.551, 3.405, 7.728], [7.182, 4.239, 10.052], [1.189, 8.236, 9.13], [8.633, 1.539, 13.722], [10.214, 5.955, 10.71], [4.868, 7.912, 12.11], [7.139, 3.821, 8.496], [3.527, 5.698, 11.868], [9.204, 5.132, 5.534], [2.242, 4.938, 11.305], [6.347, 9.361, 5.872], [3.873, 10.435, 6.274], [2.267, 4.933, 9.663], [6.11, 8.945, 11.961], [7.524, 7.031, 5.791], [6.166, 5.708, 11.911], [1.111, 1.717, 10.191], [2.306, 0.413, 6.416], [3.59, 0.79, 10.307], [7.704, 5.474, 6.129], [7.001, 9.549, 8.972], [0.225, 5.644, 5.922], [2.143, 3.384, 6.186], [7.676, 8.526, 6.352], [5.615, 3.677, 7.967], [6.231, 4.824, 5.722], [2.024, 1.841, 5.683], [4.894, 6.608, 9.793], [8.536, 1.816, 11.076], [0.423, 7.21, 5.466], [0.58, 5.734, 7.516], [1.295, 9.807, 5.75], [1.266, 4.502, 5.357], [0.193, 8.676, 6.19], [4.849, 6.472, 11.406], [7.49, 4.948, 11.46], [7.679, 1.488, 9.784], [8.733, 5.991, 11.335], [4.692, 2.476, 13.931], [4.66, 2.272, 12.333], [4.902, 1.111, 11.221], [9.226, 6.845, 22.808], [4.116, 1.023, 17.46], [7.476, 9.598, 24.582], [5.729, 8.309, 24.202], [2.126, 5.781, 19.001], [2.23, 4.325, 22.618], [2.566, 8.261, 19.104], [3.98, 1.915, 24.641], [0.223, 0.703, 15.833], [1.082, 8.214, 16.53], [4.108, 3.992, 16.738], [9.232, 3.066, 24.206], [0.478, 0.481, 23.108], [5.734, 4.317, 22.622], [0.482, 1.915, 24.635], [7.803, 8.12, 20.235], [9.416, 0.33, 18.703], [0.724, 3.032, 17.665], [9.227, 8.31, 24.2], [9.492, 9.416, 20.432], [3.973, 9.599, 24.576], [7.477, 7.158, 24.629], [6.32, 2.739, 18.632], [2.742, 9.9, 14.7], [8.829, 2.858, 19.33], [6.657, 5.533, 18.516], [7.478, 5.726, 23.102], [2.491, 7.147, 17.333], [0.286, 0.494, 20.94], [8.679, 9.555, 15.641], [6.004, 9.256, 20.428], [3.647, 5.898, 21.103], [1.963, 7.204, 20.618], [3.975, 7.16, 24.628], [3.978, 4.355, 24.574], [7.522, 1.101, 18.89], [4.292, 10.434, 15.699], [0.474, 9.601, 24.573], [3.976, 5.728, 23.102], [10.376, 9.632, 17.021], [7.557, 5.355, 21.005], [7.482, 1.913, 24.643], [3.978, 0.481, 23.114], [0.48, 4.356, 24.57], [7.843, 3.947, 17.671], [5.732, 9.568, 22.624], [2.229, 6.848, 22.804], [5.732, 3.064, 24.209], [2.231, 1.596, 22.82], [7.58, 0.255, 20.859], [5.728, 6.842, 22.812], [0.392, 8.226, 21.009], [2.225, 9.571, 22.618], [9.23, 4.32, 22.619], [2.231, 3.067, 24.204], [5.731, 1.592, 22.827], [0.492, 1.654, 19.315], [9.679, 8.365, 18.542], [9.229, 1.596, 22.822], [7.48, 0.478, 23.115], [0.563, 3.226, 20.596], [5.864, 1.702, 14.752], [5.285, 7.508, 19.894], [2.227, 8.312, 24.198], [2.6, 2.408, 19.377], [5.655, 5.618, 20.28], [0.477, 5.73, 23.096], [7.482, 4.354, 24.577], [9.222, 9.571, 22.622], [2.357, 4.242, 20.38], [9.408, 4.452, 20.504], [0.478, 7.16, 24.624], [1.412, 0.109, 18.286], [6.595, 4.343, 16.14], [8.137, 7.089, 18.498], [4.226, 10.348, 20.442], [9.247, 4.226, 16.123], [3.286, 10.099, 18.712], [1.588, 1.022, 14.519], [7.925, 1.799, 16.914], [1.383, 5.533, 16.348], [4.326, 2.815, 18.276], [0.612, 5.631, 21.005], [6.04, 6.486, 14.683], [4.65, 4.119, 14.097], [7.877, 7.072, 16.554], [1.108, 3.102, 14.793], [7.28, 8.629, 13.044], [7.257, 8.108, 15.007], [6.147, 9.747, 15.338], [6.344, 10.069, 18.62], [0.52, 3.998, 16.207], [9.183, 5.35, 18.681], [4.036, 6.451, 16.266], [3.772, 9.007, 17.069], [5.115, 5.151, 15.551], [7.65, 0.796, 15.231], [4.391, 4.091, 19.787]]}, "structure_after_r2SCAN": {"cell_angstrom": [10.5, 10.5, 30.0], "elements": "O O Si O Si O O O O O Si Si O O O O O O O Si O O Si O O O O O Si O O O O Si O Si O Si O O Si O O O Si O O O Si O Si Si Si Si Si O O O O O O O O O Si Si Si Si O Si O Si O O O Hf O O O O O O O Hf Hf O O O O O Hf Hf O O O O O O Hf Hf O O Hf O Hf O O Hf Hf O Hf Hf O O Hf O Hf O O Hf O O O O O O Hf O Hf O O Hf O O O Hf O Hf Hf O O Hf Hf O O O Sn O O Sn Sn O O Sn O O O O O O Sn O O W O O O W Sn O", "tags": "11101100100001111100010011001010101110101001101101000000001100000111111121221212111222211121221111211111122112211222122221212222112211121122211211111111111111111111111111", "positions_angstrom": [[2.269, 3.433, 11.811], [10.248, 4.665, 9.659], [2.101, 0.571, 9.615], [2.556, 7.418, 8.827], [1.103, 2.315, 11.688], [3.462, 1.971, 14.733], [2.048, 0.667, 8.0], [3.734, 3.728, 6.066], [1.588, 9.57, 9.961], [0.396, 8.59, 7.782], [4.088, 7.032, 8.476], [5.14, 9.681, 6.947], [4.251, 5.845, 7.389], [1.378, 1.033, 12.608], [5.384, 10.44, 12.162], [7.806, 3.875, 12.584], [0.141, 7.342, 9.99], [0.878, 5.685, 11.802], [7.866, 5.01, 7.677], [4.957, 4.532, 6.751], [5.914, 10.472, 8.149], [8.204, 0.036, 9.35], [1.022, 4.642, 8.64], [4.654, 8.32, 7.686], [6.1, 1.555, 10.223], [6.522, 8.902, 10.38], [7.579, 8.41, 7.978], [7.849, 2.363, 8.416], [8.779, 2.584, 12.463], [9.134, 9.117, 5.905], [10.291, 3.087, 12.227], [1.551, 3.405, 7.728], [7.168, 4.256, 10.047], [1.189, 8.236, 9.13], [8.663, 1.621, 13.73], [10.212, 5.958, 10.701], [4.854, 7.945, 12.116], [7.139, 3.821, 8.496], [3.517, 5.733, 11.862], [9.204, 5.132, 5.534], [2.241, 4.957, 11.301], [6.347, 9.361, 5.872], [3.873, 10.435, 6.274], [2.263, 4.944, 9.66], [6.084, 8.992, 11.953], [7.524, 7.031, 5.791], [6.166, 5.75, 11.91], [1.089, 1.721, 10.174], [2.306, 0.413, 6.416], [3.569, 0.83, 10.312], [7.704, 5.474, 6.129], [7.001, 9.549, 8.972], [0.225, 5.644, 5.922], [2.143, 3.384, 6.186], [7.676, 8.526, 6.352], [5.615, 3.677, 7.967], [6.231, 4.824, 5.722], [2.024, 1.841, 5.683], [4.897, 6.63, 9.796], [8.503, 1.816, 11.088], [0.423, 7.21, 5.466], [0.58, 5.734, 7.516], [1.295, 9.807, 5.75], [1.266, 4.502, 5.357], [0.193, 8.676, 6.19], [4.844, 6.504, 11.409], [7.48, 4.981, 11.444], [7.67, 1.489, 9.781], [8.729, 6.013, 11.315], [4.7, 2.604, 13.892], [4.684, 2.345, 12.302], [4.889, 1.159, 11.207], [9.222, 7.0, 22.769], [4.097, 1.199, 17.424], [7.472, 9.753, 24.543], [5.725, 8.464, 24.163], [2.115, 5.972, 18.958], [2.226, 4.48, 22.58], [2.518, 8.449, 19.061], [3.976, 2.07, 24.602], [0.209, 0.89, 15.821], [1.069, 8.4, 16.497], [4.063, 4.153, 16.687], [9.228, 3.222, 24.168], [0.474, 0.636, 23.069], [5.73, 4.472, 22.583], [0.478, 2.07, 24.596], [7.784, 8.303, 20.206], [9.413, 0.514, 18.668], [0.701, 3.225, 17.637], [9.223, 8.465, 24.162], [9.49, 9.591, 20.404], [3.969, 9.754, 24.537], [7.473, 7.313, 24.59], [6.297, 2.914, 18.592], [2.733, 10.056, 14.715], [8.792, 3.041, 19.309], [6.635, 5.736, 18.482], [7.474, 5.881, 23.063], [2.467, 7.317, 17.286], [0.283, 0.665, 20.904], [8.677, 9.709, 15.623], [5.997, 9.441, 20.397], [3.638, 6.066, 21.066], [1.958, 7.381, 20.585], [3.971, 7.315, 24.589], [3.974, 4.51, 24.535], [7.517, 1.289, 18.869], [4.297, 10.588, 15.678], [0.469, 9.756, 24.534], [3.972, 5.884, 23.063], [10.369, 9.812, 16.995], [7.55, 5.535, 20.963], [7.478, 2.068, 24.604], [3.974, 0.636, 23.075], [0.476, 4.511, 24.531], [7.817, 4.136, 17.626], [5.728, 9.723, 22.585], [2.224, 7.003, 22.765], [5.728, 3.219, 24.17], [2.227, 1.751, 22.781], [7.573, 0.433, 20.834], [5.724, 6.997, 22.773], [0.383, 8.398, 20.976], [2.221, 9.726, 22.579], [9.226, 4.476, 22.58], [2.227, 3.222, 24.165], [5.727, 1.747, 22.788], [0.491, 1.828, 19.286], [9.659, 8.541, 18.516], [9.224, 1.751, 22.784], [7.475, 0.634, 23.076], [0.556, 3.407, 20.544], [5.861, 1.824, 14.728], [5.253, 7.699, 19.889], [2.223, 8.467, 24.159], [2.597, 2.593, 19.337], [5.647, 5.807, 20.248], [0.473, 5.886, 23.058], [7.478, 4.509, 24.538], [9.218, 9.726, 22.583], [2.347, 4.423, 20.335], [9.398, 4.624, 20.466], [0.474, 7.315, 24.585], [1.413, 0.296, 18.248], [6.541, 4.502, 16.133], [8.13, 7.261, 18.478], [4.213, 10.526, 20.406], [9.218, 4.381, 16.078], [3.282, 10.265, 18.676], [1.587, 1.176, 14.515], [7.902, 1.96, 16.885], [1.33, 5.716, 16.317], [4.31, 2.993, 18.232], [0.607, 5.805, 20.96], [6.047, 6.634, 14.682], [4.661, 4.245, 14.041], [7.899, 7.226, 16.535], [1.112, 3.264, 14.761], [7.266, 8.716, 13.031], [7.273, 8.245, 14.99], [6.147, 9.87, 15.328], [6.338, 10.257, 18.593], [0.494, 4.168, 16.164], [9.168, 5.52, 18.646], [3.959, 6.605, 16.146], [3.795, 9.162, 17.057], [5.07, 5.301, 15.498], [7.637, 0.93, 15.225], [4.379, 4.29, 19.722]]}, "run_times": ["melt and quench of 2 cells with the learned potential PET-MAD, 64 runs (170 atoms): 2,104 to 5,144 s each on 4 vCPUs (AMD EPYC, Intel Xeon).", "r²SCAN relaxation, 128 runs (170 atoms): 124 to 938 s each on 16 vCPUs (AMD EPYC, Intel Xeon).", "HSE06 single point, 3 runs (170 atoms): 432 to 1,078 s each on 16 vCPUs (AMD EPYC, Intel Xeon)."]}